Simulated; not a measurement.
{"formula": "K3AgNi2F9", "space_group": "C2/m", "property": "magnetic ground state among collinear orders", "method": {"name": "r²SCAN+U (U = 2.4 eV on Ni)", "program": "dft", "known_error": "On oxides and halides with a U in our tests, it told rightly whether a magnet has a net moment or is an antiferromagnet in 158 of 184, missed measured ordered moments by 0.3 μB on average, and gave an order to 10 of 11 that really have none. Its competing phases and elements may have used any of our builds. Put on one zero, their energies agreed within 0.13 meV per atom in nine of ten, but about one magnetic run in fifty ended in another state."}, "notes": ["The moments are spins alone, and a site's is that within a sphere whose radius is about 0.4 of its atom's shortest bond.", "A label such as F1 counts that element's sites, in the structure's order."], "caution": "Some of these results are doubtful; see the notes after them.", "structure": {"cell": {"a": 10.157, "b": 5.735, "c": 7.197, "beta": 92.58}, "sites": [["K", "2a", 0, 0, 0], ["K", "4i", 0.3283, 0, 0.672], ["Ag", "2c", 0, 0, 0.5], ["Ni", "4i", 0.3382, 0, 0.1554], ["F", "2b", 0, 0.5, 0], ["F", "4e", 0.25, 0.25, 0], ["F", "4i", 0.1931, 0, 0.3229], ["F", "8j", 0.0732, 0.2575, 0.6872]], "relaxed_in": "r²SCAN+U (U = 2.4 eV on Ni)", "starting_structure": "a calculated one from the Alexandria database"}, "values": {"magnetic_order": "antiferromagnetic", "kind_of_order_is_decided_in_this_method": true, "net_moment_μB_per_formula_unit": 0.0, "site_moments_μB": {"Ag": [0.51, -0.51], "Ni": [1.68, -1.68], "F1": [0.03, -0.03], "F4": [0.06, -0.06]}, "list_of_orders": [{"order": "spins opposed in all of the Ni–Ni pairs at 4.02 Å and none at 5.96 Å", "energy_meV_per_magnetic_atom": -9.3}, {"order": "parallel spins on Ni with Ag opposed", "energy_meV_per_magnetic_atom": 0}, {"order": "the ground state's order (spins opposed in 2/3 of the Ni–Ni pairs at 4.02 Å and 2/3 at 5.96 Å)", "energy_meV_per_magnetic_atom": 30}, {"order": "spins opposed in 1/3 of the Ni–Ni pairs at 4.02 Å and 2/3 at 5.96 Å (0.4 μB on Ag)", "energy_meV_per_magnetic_atom": 37}]}, "ground_state": {"method": "r²SCAN+U", "program": "dft", "energy_above_hull_meV_per_atom": 15}, "notes_on_the_results": {"notes": ["By their coarse meshes of k-points, the list's energies can be several meV off.", "The crystal's relaxation began in space group P-3m1 with 15 atoms in the primitive cell, and didn't keep that symmetry.", "Spins are opposed in all of the Ni–Ni pairs at 4.01 Å and in none at 4.06 Å. The spins form alternating (010) layers, 2.9 Å apart. The pairs that F bridges at over 140° are Ni–F–Ni at 4.01 Å (180°) and 4.06 Å (180°), 2/3 opposed; and Ag–F–Ni at 4.09 Å (173°) and 4.33 Å (174°), 2/3 opposed.", "This is the lowest state found from ten collinear starts. The list's distances and energies, per Ag or Ni atom, are from rougher runs with fewer k-points, on the structure to which parallel spins first relaxed. With the two compared states relaxed and with the full k-points, this state lies 12.1 meV per Ag or Ni atom below the state whose large Ni spins are parallel. The order that is lowest in the list was relaxed too, and ended clearly higher. The list leaves out further states, from +64 up.", "This order ends lower than in the list, after a relaxation that strains the crystal by up to 3.0% and shifts atoms by up to 0.18 Å.", "Parallel spins gain 15.2 meV per Ag or Ni atom by a distortion that changes the crystal's symmetry, to which an opposed order led, and the comparison allows for that.", "The crystal has moments on Ag, which has no U, and in our tests on such compounds the gap in r²SCAN+U was typically a third of HSE06's."]}}